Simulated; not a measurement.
{"material": "MgAg on SiGe(110)", "family": "metallic compounds on silicon and germanium", "design": {"semiconductor": "SiGe", "face": "(110)", "contact": "MgAg"}, "name": "MgAg on SiGe(110)", "semiconductor": "SiGe", "semiconductor_face": "(110)", "contact": "MgAg", "contact_structure": "relaxed from COD 1509456", "contact_space_group": "Pm-3m", "spin": "none, so any magnetic order is left out", "terminating_element": null, "segregated_element": null, "method": "Periodic cells of alternating semiconductor and contact, each with two interfaces and its own orientation of the contact, which takes the strain. The learned potential PET-MAD chose each cell's endings and arrangement. Our DFT code then relaxed all but the semiconductor's middle in r²SCAN (PAW, 480 eV). A barrier joins r²SCAN's Fermi level to the bulk's HSE06 band edges through the electrostatic potential in that middle, with spin–orbit coupling in the valence edge. It and the interface energy are means of the cell's two interfaces. The interface energy is against the bulk semiconductor and the strained contact, whose strain energy is the learned potential's, at the chemical potentials given, which are in the middle of any range that is left free, and against the pure element for any added atoms. That with no reservoir has each cell at the potentials that favour it least, of those that the two crystals allow. A relaxation has settled once its forces are under 0.12 eV/Å and the next step promises under 0.03 eV, or once they are under 0.35 eV/Å and two steps have gained under 0.03 eV.", "check_against_measurements": {"summary": "This method failed its comparison with measurements on such contacts. Against published barriers of 12 compound contacts on Si and Ge, half of them sputtered nitrides and most with one reading, it was 0.30 eV off (root mean square). The difference between two contacts was 0.36 eV off, which is worse than the 0.26 eV of predicting none, and had the right sign in only 7 of 18 pairs that differ by 0.2 eV or more. Three of the nitrides, including the worst miss, had an amorphous layer at the interface, which the calculation lacks, but it fails without them too. SiGe and interface energies are unchecked. So these values are this method's, and aren't known to be a real contact's.", "properties": {}}, "notes": ["every interface is clean and at 0 K; the search lets the outer 3 to 4 Å of each crystal mix, which for a reactive metal can take up most or all of the contact, as that may be only 11 Å thick", "the search is short and can miss the lowest arrangement, and the barriers have no image lowering or band bending", "the k-mesh is shifted to leave out the zone's centre, so states at a band's very edge aren't sampled; a negative barrier means that the Fermi level lies in the band, and its size is rough", "VASP supplied the band edges' small steps from the k-mesh to the true extrema, and the spin–orbit shift", "SiGe is an ordered crystal, which stands for the alloy with equal parts"], "caution": "Some of these results are doubtful; see the notes after them.", "electron_barrier_eV": 0.71, "hole_barrier_eV": 0.33, "hse06_band_gap_eV": 1.03, "interface_energy_J_per_m2": 0.73, "interface_energy_with_no_reservoir_J_per_m2": 0.84, "values_are": "means over the cells", "cells_without_a_result": 0, "barrier_standard_error_eV": 0.07, "barrier_standard_error_is": "from the 0.14 eV by which such a contact's cells usually scatter", "chemical_potentials_against_the_elements_eV": {"Si": 0.01, "Ge": 0.01, "Mg": -0.21, "Ag": -0.21}, "cells": [{"contact_face": "(100)", "contact_strains_percent": [2.8, -3.1], "area_angstrom2": 65.2, "formula": "Ag24Ge39Mg30Si39", "electron_barrier_eV": 0.73, "hole_barrier_eV": 0.3, "interface_energy_J_per_m2": 0.77, "k_mesh": [4, 4, 1], "largest_force_eV_per_angstrom": 0.03, "relaxation_settled": true, "thickest_mixed_layer_angstrom": 0.0, "contact_atoms": 54, "contact_atoms_over_3.6_angstrom_from_the_semiconductors": 41, "structure_from_the_learned_potential": {"lattice_angstrom": [[3.921, 5.545, 0.0], [-7.841, 5.545, 0.0], [-3.303, 0.9, 41.111]], "species": ["Ag", "Ag", "Ag", "Ag", "Ag", "Ag", "Mg", "Mg", "Mg", "Mg", "Mg", "Mg", "Si", "Ge", "Ge", "Si", "Si", "Ge", "Ge", "Si", "Ge", "Si", "Ge", "Si", "Si", "Si", "Si", "Ge", "Ge", "Ge", "Si", "Si", "Si", "Ge", "Ge", "Ge", "Si", "Si", "Si", "Ge", "Ge", "Ge", "Si", "Si", "Si", "Ge", "Ge", "Ge", "Si", "Si", "Si", "Ge", "Ge", "Ge", "Si", "Si", "Si", "Ge", "Ge", "Ge", "Si", "Si", "Si", "Ge", "Ge", "Ge", "Si", "Si", "Si", "Ge", "Ge", "Ge", "Ge", "Ge", "Ge", "Si", "Si", "Si", "Si", "Ge", "Si", "Ge", "Si", "Ge", "Ge", "Si", "Si", "Ge", "Ge", "Si", "Mg", "Mg", "Mg", "Mg", "Mg", "Mg", "Ag", "Ag", "Ag", "Ag", "Ag", "Ag", "Mg", "Mg", "Mg", "Mg", "Mg", "Mg", "Ag", "Ag", "Ag", "Ag", "Ag", "Ag", "Mg", "Mg", "Mg", "Mg", "Mg", "Mg", "Ag", "Ag", "Ag", "Ag", "Ag", "Ag", "Mg", "Mg", "Mg", "Mg", "Mg", "Mg"], "cartesian_positions_angstrom": [[-1.092, 3.358, -15.71], [0.888, 6.121, -15.692], [-4.29, 9.864, -15.631], [-6.363, 6.984, -15.611], [-3.614, 5.268, -15.578], [-1.805, 7.917, -15.557], [1.198, 3.839, -14.151], [-3.354, 2.807, -14.101], [-5.915, 4.787, -13.893], [-4.091, 7.48, -13.824], [-0.787, 1.011, -13.776], [-1.36, 5.694, -13.756], [-1.956, 8.17, -11.963], [-3.918, 9.855, -11.891], [-3.916, 4.219, -11.872], [-5.836, 8.305, -11.83], [-1.907, 2.677, -11.818], [-0.044, 4.213, -11.776], [-1.965, 6.935, -9.851], [-3.922, 5.526, -9.848], [-5.864, 6.947, -9.827], [-3.9, 11.095, -9.825], [1.96, 6.92, -9.798], [0.0, 5.545, -9.799], [-1.964, 8.307, -7.869], [-5.869, 8.324, -7.853], [-1.957, 2.764, -7.843], [-3.919, 4.151, -7.862], [-3.906, 9.714, -7.853], [0.001, 4.158, -7.838], [-3.92, 5.54, -5.893], [-7.836, 5.546, -5.884], [0.0, 5.544, -5.88], [-1.959, 6.932, -5.891], [-5.874, 6.935, -5.888], [1.963, 6.93, -5.879], [-1.96, 8.317, -3.921], [-5.881, 8.317, -3.921], [-1.96, 2.772, -3.921], [-3.921, 4.158, -3.921], [-3.921, 9.703, -3.921], [0.0, 4.158, -3.921], [-3.921, 5.545, -1.96], [0.0, 0.0, -1.96], [0.0, 5.545, -1.96], [-1.96, 6.931, -1.96], [-5.881, 6.931, -1.96], [1.96, 6.931, -1.96], [-1.96, 8.317, 0.0], [-5.881, 8.317, 0.0], [-1.96, 2.772, 0.0], [-3.921, 4.158, 0.0], [-3.921, 9.703, 0.0], [0.0, 4.158, 0.0], [-3.921, 5.545, 1.96], [-7.841, 5.545, 1.96], [0.0, 5.545, 1.96], [-1.96, 6.931, 1.96], [-5.881, 6.931, 1.96], [1.96, 6.931, 1.96], [-1.96, 8.317, 3.921], [1.96, 2.772, 3.921], [-1.96, 2.772, 3.921], [-3.921, 4.158, 3.921], [-3.921, 9.703, 3.921], [0.0, 4.158, 3.921], [-3.922, 5.545, 5.885], [-7.847, 5.542, 5.881], [-0.005, 5.538, 5.894], [-1.959, 6.933, 5.888], [-5.885, 6.928, 5.879], [1.956, 6.93, 5.892], [-3.931, 9.698, 7.839], [-3.918, 4.166, 7.852], [-0.009, 4.148, 7.864], [-5.889, 8.305, 7.845], [-1.96, 8.32, 7.853], [-1.974, 2.76, 7.87], [-3.936, 11.083, 9.8], [-5.897, 6.913, 9.798], [-3.915, 5.544, 9.824], [-1.958, 6.94, 9.826], [-0.017, 5.519, 9.852], [1.939, 6.926, 9.849], [-3.987, 9.747, 11.774], [-5.848, 8.211, 11.817], [-1.937, 8.299, 11.826], [-0.017, 4.209, 11.874], [-3.938, 4.298, 11.883], [-1.977, 2.613, 11.959], [2.53, 5.677, 13.754], [-4.738, 6.531, 13.775], [-0.201, 7.46, 13.818], [-2.03, 4.767, 13.894], [0.532, 2.784, 14.096], [-2.755, 9.358, 14.152], [-1.841, 2.355, 15.557], [0.272, 5.246, 15.58], [-2.476, 6.963, 15.614], [-4.325, 4.294, 15.636], [-6.982, 6.098, 15.693], [-5.047, 8.877, 15.71], [2.484, 5.649, 17.268], [-2.722, 9.316, 17.295], [-0.157, 7.495, 17.241], [0.479, 2.88, 17.27], [-4.703, 6.563, 17.281], [-2.051, 4.695, 17.242], [-1.79, 2.402, 18.921], [-6.996, 6.105, 18.897], [-4.355, 4.254, 18.919], [0.197, 5.19, 18.914], [-5.045, 8.875, 18.913], [-2.414, 7.006, 18.916], [2.49, 5.637, 20.554], [-2.748, 9.333, 20.552], [-0.139, 7.485, 20.564], [0.509, 2.866, 20.55], [-4.706, 6.561, 20.554], [-2.08, 4.71, 20.57], [-1.763, 2.383, 22.206], [-6.993, 6.112, 22.196], [-4.389, 4.255, 22.196], [0.221, 5.178, 22.205], [-5.055, 8.87, 22.185], [-2.426, 7.028, 22.213], [2.524, 5.616, 23.878], [-2.788, 9.348, 23.84], [-0.133, 7.487, 23.836], [0.497, 2.873, 23.876], [-4.708, 6.572, 23.843], [-2.069, 4.695, 23.823]]}, "structure_relaxed_in_r2scan": {"lattice_angstrom": [[3.921, 5.545, 0.0], [-7.841, 5.545, 0.0], [-3.328, 0.847, 41.01]], "species": ["Ag", "Ag", "Ag", "Ag", "Ag", "Ag", "Mg", "Mg", "Mg", "Mg", "Mg", "Mg", "Si", "Ge", "Ge", "Si", "Si", "Ge", "Ge", "Si", "Ge", "Si", "Ge", "Si", "Si", "Si", "Si", "Ge", "Ge", "Ge", "Si", "Si", "Si", "Ge", "Ge", "Ge", "Si", "Si", "Si", "Ge", "Ge", "Ge", "Si", "Si", "Si", "Ge", "Ge", "Ge", "Si", "Si", "Si", "Ge", "Ge", "Ge", "Si", "Si", "Si", "Ge", "Ge", "Ge", "Si", "Si", "Si", "Ge", "Ge", "Ge", "Si", "Si", "Si", "Ge", "Ge", "Ge", "Ge", "Ge", "Ge", "Si", "Si", "Si", "Si", "Ge", "Si", "Ge", "Si", "Ge", "Ge", "Si", "Si", "Ge", "Ge", "Si", "Mg", "Mg", "Mg", "Mg", "Mg", "Mg", "Ag", "Ag", "Ag", "Ag", "Ag", "Ag", "Mg", "Mg", "Mg", "Mg", "Mg", "Mg", "Ag", "Ag", "Ag", "Ag", "Ag", "Ag", "Mg", "Mg", "Mg", "Mg", "Mg", "Mg", "Ag", "Ag", "Ag", "Ag", "Ag", "Ag", "Mg", "Mg", "Mg", "Mg", "Mg", "Mg"], "cartesian_positions_angstrom": [[-1.069, 3.396, -15.691], [0.898, 6.148, -15.68], [-4.275, 9.902, -15.584], [-6.375, 7.031, -15.547], [-3.583, 5.269, -15.523], [-1.79, 7.941, -15.536], [1.198, 3.886, -14.138], [-3.325, 2.821, -14.1], [-5.91, 4.794, -13.875], [-4.066, 7.522, -13.813], [-0.795, 1.032, -13.74], [-1.335, 5.741, -13.721], [-1.974, 8.167, -11.927], [-3.942, 9.826, -11.889], [-3.931, 4.197, -11.854], [-5.878, 8.294, -11.804], [-1.922, 2.688, -11.782], [-0.054, 4.211, -11.77], [-1.969, 6.921, -9.829], [-3.925, 5.523, -9.831], [-5.879, 6.927, -9.819], [-3.916, 11.084, -9.813], [1.949, 6.912, -9.786], [-0.001, 5.536, -9.786], [-1.968, 8.305, -7.858], [-5.877, 8.319, -7.853], [-1.96, 2.759, -7.837], [-3.924, 4.141, -7.859], [-3.915, 9.703, -7.851], [-0.006, 4.149, -7.838], [-3.924, 5.534, -5.894], [-7.84, 5.541, -5.886], [-0.002, 5.537, -5.881], [-1.961, 6.927, -5.888], [-5.878, 6.933, -5.888], [1.959, 6.927, -5.876], [-1.96, 8.317, -3.921], [-5.881, 8.317, -3.921], [-1.96, 2.772, -3.921], [-3.921, 4.158, -3.921], [-3.921, 9.703, -3.921], [0.0, 4.158, -3.921], [-3.921, 5.545, -1.96], [0.0, 0.0, -1.96], [0.0, 5.545, -1.96], [-1.96, 6.931, -1.96], [-5.881, 6.931, -1.96], [1.96, 6.931, -1.96], [-1.96, 8.317, 0.0], [-5.881, 8.317, 0.0], [-1.96, 2.772, 0.0], [-3.921, 4.158, 0.0], [-3.921, 9.703, 0.0], [0.0, 4.158, 0.0], [-3.921, 5.545, 1.96], [-7.841, 5.545, 1.96], [0.0, 5.545, 1.96], [-1.96, 6.931, 1.96], [-5.881, 6.931, 1.96], [1.96, 6.931, 1.96], [-1.96, 8.317, 3.921], [1.96, 2.772, 3.921], [-1.96, 2.772, 3.921], [-3.921, 4.158, 3.921], [-3.921, 9.703, 3.921], [0.0, 4.158, 3.921], [-3.918, 5.549, 5.884], [-7.843, 5.541, 5.882], [-0.002, 5.539, 5.897], [-1.956, 6.94, 5.892], [-5.883, 6.934, 5.882], [1.96, 6.935, 5.896], [-3.924, 9.704, 7.842], [-3.91, 4.174, 7.851], [0.003, 4.156, 7.87], [-5.878, 8.312, 7.848], [-1.95, 8.332, 7.856], [-1.963, 2.775, 7.87], [-3.914, 11.093, 9.794], [-5.884, 6.926, 9.802], [-3.899, 5.561, 9.81], [-1.947, 6.953, 9.827], [0.005, 5.545, 9.845], [1.966, 6.942, 9.849], [-3.96, 9.771, 11.775], [-5.826, 8.241, 11.814], [-1.928, 8.338, 11.806], [0.021, 4.24, 11.885], [-3.919, 4.31, 11.875], [-1.95, 2.652, 11.963], [2.526, 5.671, 13.737], [-4.758, 6.512, 13.768], [-0.205, 7.486, 13.823], [-2.054, 4.759, 13.918], [0.538, 2.752, 14.105], [-2.77, 9.352, 14.168], [-1.854, 2.345, 15.548], [0.284, 5.219, 15.536], [-2.5, 6.974, 15.61], [-4.342, 4.299, 15.64], [-6.98, 6.075, 15.707], [-5.049, 8.865, 15.713], [2.469, 5.649, 17.253], [-2.723, 9.303, 17.315], [-0.167, 7.473, 17.225], [0.461, 2.87, 17.264], [-4.708, 6.56, 17.291], [-2.042, 4.691, 17.23], [-1.806, 2.388, 18.895], [-7.014, 6.086, 18.863], [-4.341, 4.249, 18.887], [0.206, 5.185, 18.892], [-5.067, 8.869, 18.881], [-2.418, 6.983, 18.895], [2.485, 5.624, 20.532], [-2.756, 9.321, 20.527], [-0.142, 7.481, 20.534], [0.489, 2.854, 20.524], [-4.713, 6.552, 20.527], [-2.07, 4.704, 20.544], [-1.774, 2.362, 22.179], [-6.999, 6.11, 22.157], [-4.38, 4.243, 22.174], [0.236, 5.166, 22.183], [-5.082, 8.853, 22.166], [-2.422, 7.02, 22.196], [2.526, 5.613, 23.837], [-2.801, 9.336, 23.763], [-0.138, 7.468, 23.781], [0.473, 2.847, 23.839], [-4.726, 6.556, 23.777], [-2.061, 4.678, 23.755]]}}, {"contact_face": "(110)", "contact_strains_percent": [-3.1, -3.1], "area_angstrom2": 43.5, "formula": "Ag18Ge26Mg18Si26", "electron_barrier_eV": 0.66, "hole_barrier_eV": 0.38, "interface_energy_J_per_m2": 0.66, "k_mesh": [6, 4, 1], "largest_force_eV_per_angstrom": 0.063, "relaxation_settled": true, "thickest_mixed_layer_angstrom": 0.0, "contact_atoms": 36, "contact_atoms_over_3.6_angstrom_from_the_semiconductors": 24, "structure_from_the_learned_potential": {"lattice_angstrom": [[0.0, 5.545, 0.0], [-7.841, 0.0, 0.0], [2.584, 1.834, 40.069]], "species": ["Mg", "Mg", "Mg", "Ag", "Ag", "Ag", "Ag", "Ag", "Ag", "Mg", "Mg", "Mg", "Si", "Ge", "Si", "Ge", "Ge", "Si", "Ge", "Si", "Si", "Si", "Ge", "Ge", "Si", "Si", "Ge", "Ge", "Si", "Si", "Ge", "Ge", "Si", "Si", "Ge", "Ge", "Si", "Si", "Ge", "Ge", "Si", "Si", "Ge", "Ge", "Si", "Si", "Ge", "Ge", "Si", "Si", "Ge", "Ge", "Ge", "Ge", "Si", "Si", "Si", "Ge", "Si", "Ge", "Ge", "Si", "Ge", "Si", "Mg", "Mg", "Mg", "Ag", "Ag", "Ag", "Ag", "Ag", "Ag", "Mg", "Mg", "Mg", "Mg", "Ag", "Mg", "Ag", "Mg", "Ag", "Mg", "Ag", "Mg", "Ag", "Mg", "Ag"], "cartesian_positions_angstrom": [[-0.316, 2.599, -16.622], [-5.553, 4.339, -16.622], [-2.928, 0.697, -16.531], [-2.933, 3.472, -16.331], [-0.278, 5.404, -16.189], [-5.586, 1.537, -16.212], [-6.845, 3.459, -14.306], [-4.318, 5.202, -14.273], [-1.561, 1.748, -14.253], [-4.18, 2.389, -13.938], [-1.693, 4.56, -13.927], [-6.861, 0.7, -13.58], [-1.934, 2.676, -11.885], [-3.907, 4.224, -11.834], [-5.901, 2.749, -11.806], [-7.833, 4.207, -11.753], [-1.952, 1.385, -9.839], [-3.915, 5.55, -9.841], [-5.874, 1.386, -9.816], [-7.833, 5.556, -9.79], [-1.96, 2.773, -7.869], [-5.872, 2.772, -7.852], [-3.915, 4.166, -7.865], [-7.835, 4.156, -7.84], [-3.916, -0.001, -5.891], [-0.0, 0.001, -5.882], [-5.876, 1.386, -5.886], [-1.958, 1.391, -5.894], [-1.96, 2.772, -3.921], [-5.881, 2.772, -3.921], [-3.921, 4.158, -3.921], [0.0, 4.158, -3.921], [0.0, 0.0, -1.96], [-3.921, 0.0, -1.96], [-1.96, 1.386, -1.96], [-5.881, 1.386, -1.96], [-5.881, 2.772, 0.0], [-1.96, 2.772, 0.0], [0.0, 4.158, 0.0], [-3.921, 4.158, 0.0], [-3.921, 0.0, 1.96], [0.0, 0.0, 1.96], [-5.881, 1.386, 1.96], [-1.96, 1.386, 1.96], [-1.96, 2.772, 3.921], [-5.881, 2.772, 3.921], [-3.921, 4.158, 3.921], [0.0, 4.158, 3.921], [-0.002, -0.003, 5.891], [-3.927, -0.001, 5.882], [-1.962, 1.384, 5.885], [-5.884, 1.39, 5.894], [-3.926, 4.152, 7.838], [-7.847, 4.161, 7.863], [-1.963, 2.768, 7.85], [-5.891, 2.769, 7.868], [-3.928, 5.546, 9.791], [-1.97, 1.375, 9.812], [-7.852, 5.54, 9.84], [-5.889, 1.375, 9.836], [-3.929, 4.19, 11.749], [-1.996, 2.735, 11.802], [-7.848, 4.213, 11.833], [-5.876, 2.664, 11.881], [-2.961, 0.684, 13.573], [-5.637, 4.552, 13.919], [-0.277, 2.362, 13.931], [-5.495, 1.741, 14.25], [-0.425, 5.177, 14.276], [-2.943, 3.441, 14.305], [-4.216, 5.389, 16.171], [-1.684, 1.516, 16.212], [-6.878, 3.448, 16.322], [-6.869, 0.679, 16.525], [-4.257, 2.582, 16.616], [-1.654, 4.318, 16.626], [-0.353, 2.501, 18.741], [-0.335, 5.28, 18.958], [-5.562, 4.405, 18.716], [-5.577, 1.633, 18.96], [-2.954, 0.676, 18.716], [-2.962, 3.442, 19.014], [-6.866, 0.71, 21.329], [-6.885, 3.479, 21.102], [-4.271, 2.523, 21.353], [-4.265, 5.299, 21.051], [-1.656, 4.35, 21.342], [-1.647, 1.577, 21.11]]}, "structure_relaxed_in_r2scan": {"lattice_angstrom": [[0.0, 5.545, 0.0], [-7.841, 0.0, 0.0], [2.487, 1.91, 40.269]], "species": ["Mg", "Mg", "Mg", "Ag", "Ag", "Ag", "Ag", "Ag", "Ag", "Mg", "Mg", "Mg", "Si", "Ge", "Si", "Ge", "Ge", "Si", "Ge", "Si", "Si", "Si", "Ge", "Ge", "Si", "Si", "Ge", "Ge", "Si", "Si", "Ge", "Ge", "Si", "Si", "Ge", "Ge", "Si", "Si", "Ge", "Ge", "Si", "Si", "Ge", "Ge", "Si", "Si", "Ge", "Ge", "Si", "Si", "Ge", "Ge", "Ge", "Ge", "Si", "Si", "Si", "Ge", "Si", "Ge", "Ge", "Si", "Ge", "Si", "Mg", "Mg", "Mg", "Ag", "Ag", "Ag", "Ag", "Ag", "Ag", "Mg", "Mg", "Mg", "Mg", "Ag", "Mg", "Ag", "Mg", "Ag", "Mg", "Ag", "Mg", "Ag", "Mg", "Ag"], "cartesian_positions_angstrom": [[-0.292, 2.577, -16.695], [-5.545, 4.313, -16.708], [-2.885, 0.688, -16.586], [-2.922, 3.474, -16.339], [-0.247, 5.397, -16.15], [-5.553, 1.505, -16.208], [-6.83, 3.445, -14.359], [-4.357, 5.155, -14.321], [-1.521, 1.806, -14.268], [-4.166, 2.333, -13.874], [-1.709, 4.612, -13.885], [-6.848, 0.695, -13.506], [-1.952, 2.705, -11.857], [-3.942, 4.241, -11.835], [-5.922, 2.753, -11.768], [-7.846, 4.226, -11.738], [-1.972, 1.395, -9.825], [-3.931, 5.551, -9.819], [-5.893, 1.387, -9.786], [-7.854, 5.562, -9.758], [-1.972, 2.778, -7.855], [-5.884, 2.781, -7.835], [-3.926, 4.165, -7.852], [-7.851, 4.155, -7.824], [-3.922, 0.002, -5.885], [-0.005, 0.005, -5.875], [-5.881, 1.387, -5.881], [-1.966, 1.39, -5.889], [-1.96, 2.772, -3.921], [-5.881, 2.772, -3.921], [-3.921, 4.158, -3.921], [0.0, 4.158, -3.921], [0.0, 0.0, -1.96], [-3.921, 0.0, -1.96], [-1.96, 1.386, -1.96], [-5.881, 1.386, -1.96], [-5.881, 2.772, 0.0], [-1.96, 2.772, 0.0], [0.0, 4.158, 0.0], [-3.921, 4.158, 0.0], [-3.921, 0.0, 1.96], [0.0, 0.0, 1.96], [-5.881, 1.386, 1.96], [-1.96, 1.386, 1.96], [-1.96, 2.772, 3.921], [-5.881, 2.772, 3.921], [-3.921, 4.158, 3.921], [0.0, 4.158, 3.921], [0.003, -0.002, 5.883], [-3.922, -0.0, 5.874], [-1.958, 1.38, 5.873], [-5.882, 1.384, 5.883], [-3.919, 4.142, 7.818], [-7.835, 4.15, 7.841], [-1.952, 2.77, 7.824], [-5.881, 2.765, 7.847], [-3.912, 5.543, 9.754], [-1.951, 1.366, 9.763], [-7.833, 5.529, 9.807], [-5.875, 1.371, 9.807], [-3.9, 4.188, 11.721], [-1.977, 2.717, 11.746], [-7.835, 4.203, 11.812], [-5.846, 2.671, 11.836], [-2.943, 0.681, 13.487], [-5.639, 4.586, 13.85], [-0.251, 2.306, 13.855], [-5.447, 1.77, 14.236], [-0.444, 5.122, 14.289], [-2.927, 3.447, 14.324], [-4.223, 5.401, 16.141], [-1.683, 1.51, 16.155], [-6.864, 3.435, 16.301], [-6.876, 0.675, 16.538], [-4.242, 2.583, 16.643], [-1.656, 4.321, 16.663], [-0.366, 2.508, 18.794], [-0.346, 5.289, 19.005], [-5.576, 4.395, 18.773], [-5.587, 1.622, 18.967], [-2.956, 0.69, 18.771], [-2.968, 3.462, 19.078], [-6.896, 0.734, 21.406], [-6.913, 3.498, 21.184], [-4.312, 2.548, 21.432], [-4.297, 5.311, 21.121], [-1.683, 4.396, 21.421], [-1.674, 1.623, 21.234]]}}, {"contact_face": "(110)", "contact_strains_percent": [2.8, 2.8], "area_angstrom2": 65.2, "formula": "Ag23Ge42Mg27Si42", "electron_barrier_eV": 0.63, "hole_barrier_eV": 0.4, "interface_energy_J_per_m2": 0.77, "rough_electron_barriers_at_the_semiconductors_upper_and_lower_faces_from_the_field_in_its_middle_eV": [0.77, 0.49], "k_mesh": [4, 4, 1], "largest_force_eV_per_angstrom": 0.031, "relaxation_settled": true, "thickest_mixed_layer_angstrom": 0.0, "contact_atoms": 50, "contact_atoms_over_3.6_angstrom_from_the_semiconductors": 32, "structure_from_the_learned_potential": {"lattice_angstrom": [[3.921, 5.545, 0.0], [-7.841, 5.545, 0.0], [4.857, -1.073, 41.939]], "species": ["Mg", "Mg", "Mg", "Mg", "Ag", "Ag", "Ag", "Ag", "Ag", "Ag", "Ag", "Ag", "Mg", "Mg", "Mg", "Mg", "Mg", "Mg", "Si", "Si", "Ge", "Ge", "Si", "Ge", "Ge", "Si", "Ge", "Si", "Ge", "Si", "Si", "Ge", "Si", "Si", "Ge", "Ge", "Si", "Si", "Si", "Ge", "Ge", "Ge", "Si", "Si", "Si", "Ge", "Ge", "Ge", "Si", "Si", "Si", "Ge", "Ge", "Ge", "Si", "Si", "Si", "Ge", "Ge", "Ge", "Si", "Si", "Si", "Ge", "Ge", "Ge", "Si", "Si", "Si", "Ge", "Ge", "Ge", "Si", "Si", "Si", "Ge", "Ge", "Ge", "Ge", "Ge", "Si", "Ge", "Si", "Si", "Ge", "Si", "Ge", "Si", "Si", "Ge", "Si", "Si", "Ge", "Ge", "Ge", "Si", "Ge", "Ge", "Si", "Si", "Ge", "Si", "Mg", "Mg", "Mg", "Ag", "Mg", "Mg", "Ag", "Ag", "Ag", "Mg", "Ag", "Ag", "Mg", "Ag", "Mg", "Mg", "Mg", "Ag", "Mg", "Ag", "Mg", "Ag", "Mg", "Ag", "Mg", "Ag", "Mg", "Ag", "Mg", "Ag", "Mg", "Ag"], "cartesian_positions_angstrom": [[0.027, 3.387, -16.805], [-1.887, 9.012, -16.789], [-3.857, 6.26, -16.737], [2.018, 6.194, -16.738], [-6.802, 6.198, -16.709], [-4.844, 8.996, -16.675], [-0.934, 6.204, -16.573], [-2.883, 3.461, -16.562], [0.868, 4.81, -14.612], [-2.694, 7.612, -14.543], [-4.756, 4.845, -14.544], [-1.047, 2.059, -14.499], [-5.952, 7.637, -14.465], [-3.758, 10.342, -14.444], [0.07, 7.602, -14.283], [-1.92, 4.837, -14.256], [2.154, 5.819, -12.478], [-4.104, 6.62, -12.474], [-1.961, 8.199, -12.015], [-1.912, 2.81, -11.94], [0.001, 4.279, -11.939], [-3.946, 4.089, -11.874], [1.926, 2.784, -11.783], [-3.852, 9.695, -11.728], [-1.964, 6.917, -9.896], [0.021, 5.574, -9.868], [-1.926, 1.446, -9.828], [-3.933, 5.491, -9.824], [-5.887, 6.943, -9.79], [-3.898, 11.086, -9.777], [-1.979, 8.29, -7.896], [0.028, 4.188, -7.877], [-1.937, 2.805, -7.851], [-5.87, 8.322, -7.831], [-3.933, 4.129, -7.838], [-3.917, 9.705, -7.818], [-3.922, 5.542, -5.887], [-7.838, 5.55, -5.869], [0.004, 5.551, -5.892], [-1.96, 6.931, -5.902], [-5.878, 6.93, -5.876], [1.968, 6.937, -5.892], [-1.96, 8.317, -3.921], [-5.881, 8.317, -3.921], [-1.96, 2.772, -3.921], [-3.921, 4.158, -3.921], [-3.921, 9.703, -3.921], [0.0, 4.158, -3.921], [-3.921, 5.545, -1.96], [0.0, 0.0, -1.96], [0.0, 5.545, -1.96], [-1.96, 6.931, -1.96], [-5.881, 6.931, -1.96], [1.96, 6.931, -1.96], [-1.96, 8.317, 0.0], [-5.881, 8.317, 0.0], [-1.96, 2.772, 0.0], [-3.921, 4.158, 0.0], [-3.921, 9.703, 0.0], [0.0, 4.158, 0.0], [-3.921, 5.545, 1.96], [-7.841, 5.545, 1.96], [0.0, 5.545, 1.96], [-1.96, 6.931, 1.96], [-5.881, 6.931, 1.96], [1.96, 6.931, 1.96], [-1.96, 8.317, 3.921], [1.96, 2.772, 3.921], [-1.96, 2.772, 3.921], [-3.921, 4.158, 3.921], [-3.921, 9.703, 3.921], [0.0, 4.158, 3.921], [-3.925, 5.546, 5.883], [-7.843, 5.538, 5.898], [-0.004, 5.537, 5.887], [-1.961, 6.927, 5.876], [-5.883, 6.934, 5.895], [1.958, 6.923, 5.875], [-0.009, 4.148, 7.853], [-3.924, 4.162, 7.846], [-1.962, 8.317, 7.832], [-3.921, 9.706, 7.879], [-1.972, 2.764, 7.832], [-5.885, 8.314, 7.873], [1.944, 6.909, 9.78], [-3.924, 5.556, 9.808], [-1.96, 6.934, 9.789], [-0.014, 5.517, 9.827], [-3.926, 11.089, 9.86], [-5.884, 6.943, 9.858], [-1.983, 8.351, 11.725], [-1.989, 2.736, 11.734], [-3.919, 4.155, 11.757], [-0.019, 4.104, 11.791], [-3.937, 9.731, 11.859], [-5.865, 8.305, 11.856], [1.916, 6.907, 13.685], [-1.947, 7.013, 13.693], [-0.099, 5.466, 13.771], [-3.859, 5.467, 13.79], [-5.872, 6.982, 13.879], [-3.917, 11.05, 13.918], [-3.79, 2.776, 15.219], [-0.742, 2.278, 15.94], [-2.981, 7.973, 15.971], [-1.946, 5.0, 15.967], [1.077, 5.078, 16.102], [-5.057, 5.314, 16.204], [-5.784, 8.019, 16.293], [-3.97, 10.502, 16.374], [-0.052, 3.707, 18.27], [-0.907, 6.541, 18.234], [-1.988, 9.238, 18.294], [2.036, 6.551, 18.299], [-2.962, 3.726, 18.26], [-3.801, 6.587, 18.317], [-6.827, 6.534, 18.482], [-4.931, 9.269, 18.594], [0.977, 5.141, 20.598], [0.016, 7.904, 20.574], [-2.909, 7.912, 20.661], [-3.893, 10.714, 20.771], [-0.97, 2.383, 20.635], [-1.942, 5.147, 20.561], [-4.871, 5.122, 20.58], [-5.88, 7.868, 20.81], [-4.88, 9.299, 23.022], [1.968, 6.514, 22.889], [-0.967, 6.529, 22.913], [-1.932, 9.319, 22.901], [-6.854, 6.521, 23.057], [0.034, 3.775, 22.905], [-2.921, 3.746, 22.904], [-3.932, 6.488, 22.891]]}, "structure_relaxed_in_r2scan": {"lattice_angstrom": [[3.921, 5.545, 0.0], [-7.841, 5.545, 0.0], [4.883, -1.101, 41.902]], "species": ["Mg", "Mg", "Mg", "Mg", "Ag", "Ag", "Ag", "Ag", "Ag", "Ag", "Ag", "Ag", "Mg", "Mg", "Mg", "Mg", "Mg", "Mg", "Si", "Si", "Ge", "Ge", "Si", "Ge", "Ge", "Si", "Ge", "Si", "Ge", "Si", "Si", "Ge", "Si", "Si", "Ge", "Ge", "Si", "Si", "Si", "Ge", "Ge", "Ge", "Si", "Si", "Si", "Ge", "Ge", "Ge", "Si", "Si", "Si", "Ge", "Ge", "Ge", "Si", "Si", "Si", "Ge", "Ge", "Ge", "Si", "Si", "Si", "Ge", "Ge", "Ge", "Si", "Si", "Si", "Ge", "Ge", "Ge", "Si", "Si", "Si", "Ge", "Ge", "Ge", "Ge", "Ge", "Si", "Ge", "Si", "Si", "Ge", "Si", "Ge", "Si", "Si", "Ge", "Si", "Si", "Ge", "Ge", "Ge", "Si", "Ge", "Ge", "Si", "Si", "Ge", "Si", "Mg", "Mg", "Mg", "Ag", "Mg", "Mg", "Ag", "Ag", "Ag", "Mg", "Ag", "Ag", "Mg", "Ag", "Mg", "Mg", "Mg", "Ag", "Mg", "Ag", "Mg", "Ag", "Mg", "Ag", "Mg", "Ag", "Mg", "Ag", "Mg", "Ag", "Mg", "Ag"], "cartesian_positions_angstrom": [[0.037, 3.384, -16.782], [-1.929, 9.03, -16.75], [-3.869, 6.309, -16.681], [2.033, 6.199, -16.706], [-6.79, 6.212, -16.714], [-4.873, 9.016, -16.677], [-0.936, 6.215, -16.602], [-2.883, 3.488, -16.615], [0.843, 4.839, -14.599], [-2.637, 7.614, -14.478], [-4.775, 4.834, -14.537], [-1.04, 2.091, -14.482], [-5.967, 7.65, -14.468], [-3.762, 10.358, -14.466], [0.098, 7.637, -14.335], [-1.937, 4.843, -14.295], [2.158, 5.834, -12.493], [-4.121, 6.604, -12.485], [-1.965, 8.216, -11.966], [-1.907, 2.822, -11.89], [0.006, 4.266, -11.917], [-3.943, 4.078, -11.839], [1.927, 2.79, -11.768], [-3.853, 9.697, -11.741], [-1.964, 6.914, -9.879], [0.017, 5.555, -9.846], [-1.928, 1.428, -9.809], [-3.926, 5.481, -9.791], [-5.878, 6.934, -9.786], [-3.893, 11.077, -9.77], [-1.975, 8.29, -7.883], [0.03, 4.176, -7.868], [-1.934, 2.793, -7.838], [-5.864, 8.311, -7.831], [-3.929, 4.126, -7.824], [-3.916, 9.704, -7.82], [-3.921, 5.541, -5.88], [-7.834, 5.541, -5.87], [0.005, 5.544, -5.89], [-1.958, 6.93, -5.898], [-5.879, 6.933, -5.875], [1.97, 6.933, -5.886], [-1.96, 8.317, -3.921], [-5.881, 8.317, -3.921], [-1.96, 2.772, -3.921], [-3.921, 4.158, -3.921], [-3.921, 9.703, -3.921], [0.0, 4.158, -3.921], [-3.921, 5.545, -1.96], [0.0, 0.0, -1.96], [0.0, 5.545, -1.96], [-1.96, 6.931, -1.96], [-5.881, 6.931, -1.96], [1.96, 6.931, -1.96], [-1.96, 8.317, 0.0], [-5.881, 8.317, 0.0], [-1.96, 2.772, 0.0], [-3.921, 4.158, 0.0], [-3.921, 9.703, 0.0], [0.0, 4.158, 0.0], [-3.921, 5.545, 1.96], [-7.841, 5.545, 1.96], [0.0, 5.545, 1.96], [-1.96, 6.931, 1.96], [-5.881, 6.931, 1.96], [1.96, 6.931, 1.96], [-1.96, 8.317, 3.921], [1.96, 2.772, 3.921], [-1.96, 2.772, 3.921], [-3.921, 4.158, 3.921], [-3.921, 9.703, 3.921], [0.0, 4.158, 3.921], [-3.925, 5.543, 5.883], [-7.843, 5.536, 5.896], [-0.003, 5.536, 5.887], [-1.961, 6.93, 5.877], [-5.883, 6.936, 5.895], [1.958, 6.927, 5.878], [-0.008, 4.151, 7.852], [-3.923, 4.16, 7.846], [-1.961, 8.312, 7.836], [-3.921, 9.702, 7.873], [-1.97, 2.761, 7.836], [-5.886, 8.312, 7.871], [1.948, 6.904, 9.782], [-3.924, 5.555, 9.802], [-1.958, 6.929, 9.792], [-0.01, 5.516, 9.825], [-3.927, 11.083, 9.847], [-5.887, 6.933, 9.849], [-1.981, 8.355, 11.712], [-1.982, 2.739, 11.723], [-3.915, 4.152, 11.742], [-0.013, 4.102, 11.781], [-3.943, 9.722, 11.834], [-5.865, 8.294, 11.836], [1.924, 6.902, 13.687], [-1.946, 7.013, 13.687], [-0.091, 5.481, 13.743], [-3.865, 5.482, 13.766], [-5.887, 6.958, 13.864], [-3.914, 11.048, 13.868], [-3.797, 2.788, 15.208], [-0.749, 2.268, 15.95], [-2.963, 7.987, 15.975], [-1.894, 4.991, 15.9], [1.083, 5.072, 16.091], [-5.043, 5.325, 16.196], [-5.777, 8.028, 16.262], [-3.966, 10.498, 16.322], [-0.032, 3.693, 18.281], [-0.928, 6.547, 18.234], [-2.01, 9.266, 18.292], [2.056, 6.538, 18.31], [-2.954, 3.761, 18.232], [-3.834, 6.632, 18.333], [-6.825, 6.536, 18.455], [-4.936, 9.284, 18.563], [0.976, 5.132, 20.614], [0.023, 7.919, 20.551], [-2.906, 7.933, 20.666], [-3.9, 10.718, 20.716], [-0.964, 2.388, 20.649], [-1.947, 5.153, 20.53], [-4.872, 5.137, 20.581], [-5.879, 7.874, 20.751], [-4.866, 9.292, 22.961], [2.005, 6.489, 22.905], [-0.964, 6.53, 22.9], [-1.95, 9.347, 22.918], [-6.85, 6.523, 22.996], [0.075, 3.762, 22.953], [-2.91, 3.749, 22.905], [-3.97, 6.501, 22.901]]}}, {"contact_face": "(100)", "contact_strains_percent": [5.1, -5.2], "area_angstrom2": 87.0, "formula": "Ag32Ge52Mg41Si51", "electron_barrier_eV": 0.8, "hole_barrier_eV": 0.23, "interface_energy_J_per_m2": 0.72, "rough_electron_barriers_at_the_semiconductors_upper_and_lower_faces_from_the_field_in_its_middle_eV": [0.9, 0.7], "k_mesh": [4, 2, 1], "largest_force_eV_per_angstrom": 0.031, "relaxation_settled": true, "thickest_mixed_layer_angstrom": 0.4, "contact_atoms": 73, "contact_atoms_over_3.6_angstrom_from_the_semiconductors": 54, "structure_from_the_learned_potential": {"lattice_angstrom": [[3.921, 5.545, 0.0], [-11.762, 5.545, 0.0], [-4.779, -1.153, 41.239]], "species": ["Ag", "Ag", "Ag", "Ag", "Ag", "Ag", "Ag", "Ag", "Mg", "Mg", "Mg", "Mg", "Mg", "Mg", "Mg", "Mg", "Si", "Ge", "Si", "Ge", "Si", "Si", "Ge", "Ge", "Ge", "Si", "Ge", "Ge", "Si", "Si", "Ge", "Si", "Si", "Si", "Si", "Si", "Ge", "Ge", "Ge", "Ge", "Si", "Si", "Si", "Si", "Ge", "Ge", "Ge", "Ge", "Si", "Si", "Si", "Si", "Ge", "Ge", "Ge", "Ge", "Si", "Si", "Si", "Si", "Ge", "Ge", "Ge", "Ge", "Si", "Si", "Si", "Si", "Ge", "Ge", "Ge", "Ge", "Si", "Si", "Si", "Si", "Ge", "Ge", "Ge", "Ge", "Si", "Si", "Si", "Si", "Ge", "Ge", "Ge", "Ge", "Si", "Si", "Si", "Si", "Ge", "Ge", "Ge", "Ge", "Ge", "Ge", "Si", "Si", "Si", "Ge", "Ge", "Si", "Si", "Ge", "Si", "Ge", "Ge", "Ge", "Si", "Si", "Ge", "Mg", "Si", "Ge", "Si", "Si", "Ge", "Ge", "Mg", "Mg", "Mg", "Mg", "Mg", "Mg", "Mg", "Mg", "Ag", "Ag", "Ag", "Ag", "Ag", "Ag", "Ag", "Ag", "Mg", "Mg", "Mg", "Mg", "Mg", "Mg", "Mg", "Mg", "Ag", "Ag", "Ag", "Ag", "Ag", "Ag", "Ag", "Ag", "Mg", "Mg", "Mg", "Mg", "Mg", "Mg", "Mg", "Mg", "Ag", "Ag", "Ag", "Ag", "Ag", "Ag", "Ag", "Ag", "Mg", "Mg", "Mg", "Mg", "Mg", "Mg", "Mg", "Mg"], "cartesian_positions_angstrom": [[-4.9, 9.032, -15.786], [-4.372, 4.202, -15.69], [-9.354, 8.329, -15.673], [-6.859, 6.246, -15.681], [-11.233, 5.581, -15.616], [-2.492, 6.913, -15.618], [0.068, 4.933, -15.571], [-2.035, 2.035, -15.53], [-6.639, 3.849, -14.15], [-7.074, 8.635, -14.146], [-2.175, 4.608, -13.962], [0.221, 2.327, -13.945], [-0.306, 7.287, -13.771], [2.248, 5.209, -13.772], [-4.711, 6.567, -13.772], [-9.007, 5.959, -13.763], [-1.974, 2.661, -11.979], [0.036, 4.266, -11.942], [-9.758, 8.152, -11.888], [-3.941, 4.329, -11.869], [-1.925, 8.335, -11.807], [-5.811, 8.232, -11.797], [-7.852, 9.696, -11.79], [-7.892, 4.25, -11.782], [-1.954, 1.393, -9.877], [0.004, 5.531, -9.872], [-1.939, 6.955, -9.823], [-9.818, 6.916, -9.81], [-7.849, 11.062, -9.826], [-3.894, 5.56, -9.807], [-5.873, 6.925, -9.785], [-7.837, 5.551, -9.786], [-1.954, 2.762, -7.882], [-9.811, 8.305, -7.853], [-1.943, 8.322, -7.845], [-5.879, 8.316, -7.835], [0.004, 4.163, -7.876], [-3.9, 4.165, -7.85], [-7.849, 9.696, -7.843], [-7.834, 4.156, -7.834], [-7.841, 5.545, -5.878], [-3.912, 5.544, -5.883], [-0.004, -0.002, -5.884], [0.003, 5.539, -5.897], [-5.876, 6.929, -5.877], [-1.95, 6.932, -5.884], [-9.804, 6.93, -5.883], [-1.958, 1.391, -5.898], [-5.881, 8.317, -3.921], [-5.881, 2.772, -3.921], [1.96, 2.772, -3.921], [-1.96, 2.772, -3.921], [-7.841, 4.158, -3.921], [-3.921, 4.158, -3.921], [-7.841, 9.703, -3.921], [0.0, 4.158, -3.921], [-7.841, 5.545, -1.96], [-3.921, 5.545, -1.96], [0.0, 0.0, -1.96], [0.0, 5.545, -1.96], [-5.881, 6.931, -1.96], [-1.96, 6.931, -1.96], [-9.802, 6.931, -1.96], [-1.96, 1.386, -1.96], [-5.881, 8.317, 0.0], [-5.881, 2.772, 0.0], [1.96, 2.772, 0.0], [-1.96, 2.772, 0.0], [-7.841, 4.158, 0.0], [-3.921, 4.158, 0.0], [-7.841, 9.703, 0.0], [0.0, 4.158, 0.0], [-7.841, 5.545, 1.96], [-3.921, 5.545, 1.96], [0.0, 0.0, 1.96], [0.0, 5.545, 1.96], [-5.881, 6.931, 1.96], [-1.96, 6.931, 1.96], [-9.802, 6.931, 1.96], [-1.96, 1.386, 1.96], [-5.881, 8.317, 3.921], [-5.881, 2.772, 3.921], [1.96, 2.772, 3.921], [-1.96, 2.772, 3.921], [-7.841, 4.158, 3.921], [-3.921, 4.158, 3.921], [-7.841, 9.703, 3.921], [0.0, 4.158, 3.921], [-7.848, 5.546, 5.874], [-3.922, 5.545, 5.881], [-0.007, -0.009, 5.91], [0.005, 5.528, 5.913], [-5.886, 6.935, 5.886], [-1.951, 6.919, 5.87], [-9.81, 6.929, 5.866], [-1.96, 1.392, 5.901], [-7.836, 4.137, 7.815], [-3.922, 4.166, 7.846], [-1.953, 8.308, 7.819], [-9.81, 8.284, 7.836], [-5.903, 8.326, 7.849], [-7.873, 9.7, 7.896], [0.011, 4.157, 7.91], [-1.959, 2.771, 7.884], [-7.862, 5.534, 9.756], [-9.793, 6.915, 9.775], [-3.943, 5.581, 9.792], [-1.959, 6.927, 9.772], [-5.926, 6.956, 9.816], [-1.953, 1.396, 9.872], [-7.816, 11.086, 9.896], [-0.005, 5.527, 9.926], [-7.845, 4.19, 11.728], [2.055, 2.924, 11.781], [-1.948, 8.283, 11.747], [-4.039, 4.28, 11.792], [-5.831, 8.255, 11.875], [-2.024, 2.796, 11.861], [-0.193, 4.458, 12.113], [-7.596, 10.139, 12.129], [-0.691, 6.821, 13.733], [-4.996, 6.171, 13.756], [-9.351, 5.397, 13.767], [-0.248, 1.924, 13.798], [1.866, 4.795, 13.971], [-7.429, 8.127, 14.042], [-2.579, 4.187, 14.074], [-6.976, 3.321, 14.131], [-9.765, 7.761, 15.385], [-2.411, 1.632, 15.578], [-7.648, 10.697, 15.624], [-7.183, 5.767, 15.645], [-2.841, 6.494, 15.685], [-0.351, 4.45, 15.674], [-4.767, 3.718, 15.741], [-5.277, 8.577, 15.747], [-0.611, 6.836, 17.305], [-6.981, 3.371, 17.361], [-9.418, 5.475, 17.29], [-0.121, 1.996, 17.235], [-2.546, 4.055, 17.323], [-5.033, 6.141, 17.317], [-7.558, 8.202, 17.26], [1.872, 4.734, 17.251], [-0.334, 4.405, 18.949], [-2.816, 6.478, 18.951], [-5.312, 8.574, 18.946], [-7.722, 10.656, 18.947], [-2.313, 1.619, 18.948], [-4.76, 3.72, 18.975], [-7.238, 5.814, 18.966], [-9.708, 7.876, 18.971], [-0.616, 6.832, 20.612], [-6.981, 3.365, 20.609], [-9.439, 5.445, 20.622], [-0.14, 1.981, 20.63], [-2.553, 4.059, 20.619], [-5.022, 6.145, 20.618], [-7.479, 8.223, 20.623], [1.842, 4.758, 20.624], [-0.375, 4.433, 22.29], [-2.828, 6.484, 22.272], [-5.234, 8.566, 22.279], [-7.722, 10.647, 22.288], [-2.373, 1.638, 22.291], [-4.764, 3.722, 22.276], [-7.216, 5.777, 22.276], [-9.686, 7.877, 22.278], [-0.672, 6.838, 23.983], [-6.93, 3.359, 23.967], [-9.425, 5.446, 23.928], [-0.158, 1.985, 23.904], [-2.562, 4.068, 23.971], [-5.027, 6.144, 23.972], [-7.441, 8.21, 23.897], [1.83, 4.764, 23.939]]}, "structure_relaxed_in_r2scan": {"lattice_angstrom": [[3.921, 5.545, 0.0], [-11.762, 5.545, 0.0], [-4.763, -1.129, 41.219]], "species": ["Ag", "Ag", "Ag", "Ag", "Ag", "Ag", "Ag", "Ag", "Mg", "Mg", "Mg", "Mg", "Mg", "Mg", "Mg", "Mg", "Si", "Ge", "Si", "Ge", "Si", "Si", "Ge", "Ge", "Ge", "Si", "Ge", "Ge", "Si", "Si", "Ge", "Si", "Si", "Si", "Si", "Si", "Ge", "Ge", "Ge", "Ge", "Si", "Si", "Si", "Si", "Ge", "Ge", "Ge", "Ge", "Si", "Si", "Si", "Si", "Ge", "Ge", "Ge", "Ge", "Si", "Si", "Si", "Si", "Ge", "Ge", "Ge", "Ge", "Si", "Si", "Si", "Si", "Ge", "Ge", "Ge", "Ge", "Si", "Si", "Si", "Si", "Ge", "Ge", "Ge", "Ge", "Si", "Si", "Si", "Si", "Ge", "Ge", "Ge", "Ge", "Si", "Si", "Si", "Si", "Ge", "Ge", "Ge", "Ge", "Ge", "Ge", "Si", "Si", "Si", "Ge", "Ge", "Si", "Si", "Ge", "Si", "Ge", "Ge", "Ge", "Si", "Si", "Ge", "Mg", "Si", "Ge", "Si", "Si", "Ge", "Ge", "Mg", "Mg", "Mg", "Mg", "Mg", "Mg", "Mg", "Mg", "Ag", "Ag", "Ag", "Ag", "Ag", "Ag", "Ag", "Ag", "Mg", "Mg", "Mg", "Mg", "Mg", "Mg", "Mg", "Mg", "Ag", "Ag", "Ag", "Ag", "Ag", "Ag", "Ag", "Ag", "Mg", "Mg", "Mg", "Mg", "Mg", "Mg", "Mg", "Mg", "Ag", "Ag", "Ag", "Ag", "Ag", "Ag", "Ag", "Ag", "Mg", "Mg", "Mg", "Mg", "Mg", "Mg", "Mg", "Mg"], "cartesian_positions_angstrom": [[-4.914, 9.03, -15.776], [-4.406, 4.215, -15.675], [-9.347, 8.31, -15.655], [-6.866, 6.23, -15.672], [-11.227, 5.533, -15.572], [-2.519, 6.924, -15.583], [0.064, 4.924, -15.516], [-2.058, 2.034, -15.501], [-6.667, 3.84, -14.139], [-7.066, 8.605, -14.13], [-2.205, 4.607, -13.958], [0.226, 2.336, -13.944], [-0.327, 7.274, -13.734], [2.248, 5.227, -13.735], [-4.738, 6.538, -13.73], [-9.008, 5.965, -13.724], [-1.983, 2.678, -11.953], [0.041, 4.277, -11.938], [-9.743, 8.179, -11.874], [-3.953, 4.327, -11.854], [-1.942, 8.351, -11.772], [-5.803, 8.248, -11.775], [-7.826, 9.713, -11.784], [-7.885, 4.26, -11.769], [-1.951, 1.394, -9.862], [0.008, 5.538, -9.849], [-1.944, 6.95, -9.81], [-9.806, 6.922, -9.804], [-7.836, 11.075, -9.812], [-3.896, 5.564, -9.791], [-5.875, 6.93, -9.774], [-7.827, 5.555, -9.771], [-1.953, 2.77, -7.872], [-9.806, 8.312, -7.85], [-1.942, 8.326, -7.842], [-5.875, 8.323, -7.832], [0.006, 4.162, -7.868], [-3.903, 4.167, -7.845], [-7.846, 9.698, -7.844], [-7.833, 4.157, -7.832], [-7.839, 5.543, -5.878], [-3.913, 5.545, -5.881], [-0.002, -0.005, -5.885], [0.001, 5.54, -5.894], [-5.878, 6.933, -5.878], [-1.952, 6.936, -5.884], [-9.802, 6.931, -5.885], [-1.956, 1.39, -5.896], [-5.881, 8.317, -3.921], [-5.881, 2.772, -3.921], [1.96, 2.772, -3.921], [-1.96, 2.772, -3.921], [-7.841, 4.158, -3.921], [-3.921, 4.158, -3.921], [-7.841, 9.703, -3.921], [0.0, 4.158, -3.921], [-7.841, 5.545, -1.96], [-3.921, 5.545, -1.96], [0.0, 0.0, -1.96], [0.0, 5.545, -1.96], [-5.881, 6.931, -1.96], [-1.96, 6.931, -1.96], [-9.802, 6.931, -1.96], [-1.96, 1.386, -1.96], [-5.881, 8.317, 0.0], [-5.881, 2.772, 0.0], [1.96, 2.772, 0.0], [-1.96, 2.772, 0.0], [-7.841, 4.158, 0.0], [-3.921, 4.158, 0.0], [-7.841, 9.703, 0.0], [0.0, 4.158, 0.0], [-7.841, 5.545, 1.96], [-3.921, 5.545, 1.96], [0.0, 0.0, 1.96], [0.0, 5.545, 1.96], [-5.881, 6.931, 1.96], [-1.96, 6.931, 1.96], [-9.802, 6.931, 1.96], [-1.96, 1.386, 1.96], [-5.881, 8.317, 3.921], [-5.881, 2.772, 3.921], [1.96, 2.772, 3.921], [-1.96, 2.772, 3.921], [-7.841, 4.158, 3.921], [-3.921, 4.158, 3.921], [-7.841, 9.703, 3.921], [0.0, 4.158, 3.921], [-7.848, 5.54, 5.875], [-3.922, 5.543, 5.881], [-0.007, -0.011, 5.909], [0.002, 5.524, 5.912], [-5.889, 6.932, 5.884], [-1.951, 6.918, 5.87], [-9.81, 6.926, 5.864], [-1.962, 1.388, 5.9], [-7.834, 4.134, 7.817], [-3.927, 4.161, 7.844], [-1.955, 8.309, 7.812], [-9.805, 8.272, 7.832], [-5.895, 8.322, 7.842], [-7.871, 9.688, 7.888], [0.011, 4.136, 7.9], [-1.968, 2.766, 7.879], [-7.851, 5.531, 9.746], [-9.791, 6.903, 9.779], [-3.939, 5.578, 9.78], [-1.965, 6.923, 9.76], [-5.924, 6.953, 9.807], [-1.967, 1.369, 9.86], [-7.817, 11.08, 9.878], [-0.022, 5.515, 9.899], [-7.834, 4.184, 11.721], [2.072, 2.906, 11.778], [-1.946, 8.285, 11.724], [-4.038, 4.276, 11.783], [-5.832, 8.273, 11.853], [-2.048, 2.792, 11.829], [-0.2, 4.432, 12.116], [-7.6, 10.149, 12.14], [-0.708, 6.808, 13.687], [-5.008, 6.191, 13.718], [-9.344, 5.423, 13.726], [-0.204, 1.911, 13.754], [1.872, 4.769, 13.949], [-7.427, 8.141, 14.035], [-2.584, 4.202, 14.062], [-6.977, 3.312, 14.111], [-9.751, 7.746, 15.387], [-2.406, 1.643, 15.507], [-7.616, 10.668, 15.605], [-7.183, 5.742, 15.623], [-2.848, 6.511, 15.682], [-0.35, 4.49, 15.652], [-4.781, 3.748, 15.727], [-5.278, 8.609, 15.721], [-0.592, 6.857, 17.268], [-6.99, 3.376, 17.355], [-9.413, 5.49, 17.288], [-0.124, 1.998, 17.193], [-2.538, 4.051, 17.298], [-5.046, 6.168, 17.293], [-7.557, 8.2, 17.242], [1.883, 4.746, 17.217], [-0.331, 4.42, 18.92], [-2.808, 6.465, 18.905], [-5.319, 8.588, 18.92], [-7.719, 10.662, 18.946], [-2.308, 1.613, 18.921], [-4.756, 3.741, 18.944], [-7.225, 5.814, 18.965], [-9.713, 7.89, 18.946], [-0.623, 6.847, 20.604], [-6.975, 3.364, 20.605], [-9.431, 5.458, 20.617], [-0.145, 1.993, 20.618], [-2.552, 4.064, 20.613], [-5.008, 6.164, 20.62], [-7.474, 8.223, 20.619], [1.835, 4.762, 20.612], [-0.377, 4.441, 22.308], [-2.824, 6.487, 22.298], [-5.219, 8.584, 22.294], [-7.721, 10.649, 22.302], [-2.385, 1.644, 22.297], [-4.752, 3.73, 22.292], [-7.205, 5.772, 22.296], [-9.69, 7.903, 22.282], [-0.672, 6.847, 24.006], [-6.917, 3.367, 23.988], [-9.422, 5.469, 23.928], [-0.158, 1.992, 23.892], [-2.559, 4.086, 23.999], [-5.028, 6.151, 23.994], [-7.441, 8.213, 23.885], [1.829, 4.78, 23.946]]}}], "notes_on_the_results": {"notes": ["at hole barriers under 0.13 eV the Fermi level is inside r²SCAN's own valence band, whose holes may hold the barrier up", "the search could add or remove atoms at the chemical potentials given, as if from a reservoir, and the interface energy includes what that gained; had the two crystals been their only source, with pure elements left over, the same cells would give 0.84 J/m², or less if those elements reacted in turn"]}, "run_times": ["structure search with the learned potential PET-MAD, 5 runs (88 to 176 atoms): 487 to 905 s each on 16 vCPUs (AMD EPYC).", "r²SCAN relaxation in our DFT code, 4 runs (88 to 176 atoms): 53 to 283 s each on 16 vCPUs (AMD EPYC).", "r²SCAN single point in our DFT code (132 atoms): 820 s on 16 vCPUs (Intel Xeon).", "r²SCAN single point in our DFT code, 3 runs (88 to 176 atoms): 113 to 383 s each on 16 vCPUs (AMD EPYC, Intel Xeon)."]}